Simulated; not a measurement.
{"formula": "BaBiSbO6", "space_group": "P-31c", "property": "point defect", "of": {"defect": "Bi on Ba's site"}, "method": {"name": "HSE06 supercell at one k-point, with the atoms held where r²SCAN left them after a search in PBEsol, and corrected for its size", "program": "VASP 6.6.1, with our DFT code for the band gap and the permittivities, and pydefect 0.10.1 for the correction"}, "notes": ["Charges from +3 to +1 were calculated, in a supercell of 54 atoms whose images lie 9.5 Å apart. There, at one mean-value k-point, away from Γ, VASP relaxed ten defect structures with PBEsol, and then, with r²SCAN, the best at each charge that the defect held. A relaxation stops, often at its first step in the second functional, once it is predicted to gain under 4 meV more in the first or 8 meV in the second, and that gain is counted. One that runs out of steps may have up to 50 meV left. The size correction (after Kumagai and Oba) uses a static permittivity of 8.1 to 11.6 by axis.", "Only the nearest neighbours are listed, so longer bonds may be left out.", "In such a compound of Bi, HSE06's gap may be too wide as well as too narrow, and the levels' depths err with it.", "The remaining notes are on the crystal's structure and ground state.", "The gap in r²SCAN is typically 20 to 30% too narrow, by our tests."], "caution": "Some of these results are doubtful; see the notes after them.", "values": {"host_band_gap_eV": 3.36, "stable_charges": [1, 0], "further_charges_may_be_stable": true, "transition_levels": [{"charges": "+1/0", "above_valence_band_eV": null, "below_conduction_band_eV": null}]}, "structure": {"cell": {"a": 5.469, "c": 11.574}, "sites": [["Ba", "2b", 0, 0, 0], ["Bi", "2c", "1/3", "2/3", 0.25], ["Sb", "2d", "2/3", "1/3", 0.25], ["O", "12i", 0.0149, 0.39, 0.6507]], "relaxed_in": "r²SCAN", "starting_structure": "a calculated one from the Alexandria database"}, "ground_state": {"method": "r²SCAN", "program": "our DFT code", "energy_above_hull_meV_per_atom": 3, "magnetic_order": "none"}, "notes_on_the_results": {"notes": ["VASP then ran HSE06 on one of the defect's structures and on the perfect cell, with the atoms held. Those are the states that were stable in r²SCAN or might become so, and the hybrid hasn't tested any other charge. The valence-band top is the perfect cell's highest level, moved by r²SCAN's step from its k-point to the true top, and the gap of 3.4 eV is HSE06's by our DFT code. These values leave out spin–orbit coupling, which widens the ground state's gap by 0.03 eV.", "As the Fermi level rises through the gap, the defect's charge goes from +1 to 0. (+1/0) isn't settled: at a charge of 0, the search for a trapped electron found only one that has at most a quarter of its orbital on any one atom, and whose depth this method can't give. Such a carrier can still be a small polaron that one atom shares with its neighbours. By r²SCAN or r²SCAN+rVV10, with the self-interaction taken out, most that we examined had over two thirds of their orbital on seven atoms. It isn't known whether the defect can turn negative.", "Counting from the valence-band top, the study from r²SCAN's energies, in the same gap, has (+1/0) not settled.", "At a charge of +1, it has 6 O at 2.44 to 2.66 Å, where Ba had 6 O at 2.72 Å."], "on_the_method": {"known_error": "This sort of defect wasn't checked systematically, but donors' levels deeper than 0.1 eV were 0.3 eV from measured ones on average, and anion vacancies' 0.5 eV."}}, "run_times": {"this_property": ["Our DFT code, r²SCAN single point (18 atoms, 48 k-points): 9 s on 4 vCPUs (AMD EPYC).", "Our DFT code, HSE06 single point with band energies (18 atoms, 48 k-points, bands at 1 k-point): 61 s on 16 vCPUs (AMD EPYC).", "Our DFT code, r²SCAN single point with band energies (18 atoms, 75 k-points, bands at 4 k-points): 12 s on 4 vCPUs (AMD EPYC).", "Our DFT code, r²SCAN DFPT Γ-point phonons, permittivity and Born charges with their ground state (18 atoms, 75 k-points, further k-points of its own for the field's response): 55 s on 16 vCPUs (AMD EPYC).", "pydefect, finite-size charge corrections, 16 runs: 2 to 3 s each on 4 vCPUs, summing to 41 s.", "Its runs, timed or not, include those on the perfect crystal, and the semilocal search for the defect's structures."]}}